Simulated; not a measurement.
{"formula": "Ba3Ca2Si2N6", "space_group": "C2/c", "property": "surface energy and band edges", "of": {"face": "(0 0 1)", "termination": "Ba, with N at 0.60 Å beneath it as cut"}, "method": {"name": "r²SCAN on a slab, with HSE06 for the band edges that are marked so", "program": "dft", "known_error": "In our tests on ten faces, ionisation energies were on average 0.4 eV off in HSE06 and 0.8 in r²SCAN, and up to 1.1 and 1.7 too low (MgO), and seven faces' affinities 0.3 and 0.4 eV off on average, and up to 0.9 and 1.2; the surface energy is untested."}, "notes": ["The cut parts a slightly buckled plane of atoms, and a face that ends in the whole plane can have very different values.", "The cut breaks 23.3 Ba–N (2.82 to 3.32 Å) and 5.8 Si–N (1.81 Å) bonds per nm², for the two new faces together.", "The slab is bare and stoichiometric. A learned potential (PET-OMat) chose its cut and starting positions, from which r²SCAN relaxed it, with its middle held. A reconstruction may have been missed.", "The remaining notes are on the crystal's structure and ground state.", "The gap in r²SCAN is typically 20 to 30% too narrow, by our tests."], "structure": {"cell": {"a": 10.06, "b": 6.833, "c": 13.288, "beta": 101.51}, "sites": [["Ba", "4e", 0, 0.0964, 0.25], ["Ba", "8f", 0.0599, 0.2373, 0.9923], ["Ca", "8f", 0.152, 0.4406, 0.7174], ["Si", "8f", 0.221, 0.3511, 0.4205], ["N", "8f", 0.0637, 0.4535, 0.3707], ["N", "8f", 0.1671, 0.1036, 0.6613], ["N", "8f", 0.2126, 0.0908, 0.4461]], "relaxed_in": "r²SCAN", "starting_structure": "a calculated one from the Materials Project", "slab": {"atoms": 52, "thickness_A": 26.0, "surface_cell": {"a": 6.08, "b": 6.08, "gamma": 111.6}}}, "values": {"surface_energy_J_per_m2": 1.09, "ionisation_energy_eV": 1.94, "electron_affinity_eV": -0.04, "ionisation_energy_hse06_eV": 2.35, "electron_affinity_hse06_eV": -0.28, "tensile_surface_stress_averaged_over_directions_N_per_m": -0.2, "outer_atoms_move_out_from_slab_middle_A": {"Ba": -0.11}}, "ground_state": {"method": "r²SCAN", "program": "dft", "energy_above_hull_meV_per_atom": 0, "magnetic_order": "none"}, "notes_on_the_results": {"notes": ["The slab's lowest empty level lies 0.7 eV below the crystal's conduction band. It isn't counted as a state of the face, since it is bound by under 0.7 eV, if at all, and so probably spreads into the vacuum."]}, "run_times": {"this_property": ["The learned potential PET-OMat, first guess at the structure, which DFT may not use (26 atoms): 10 s on 4 vCPUs (Intel Xeon).", "The learned potential PET-OMat, screening and relaxations of candidate slabs, 4 runs: from 72 s (at most 128 atoms, 1 face) to 8.2 min (at most 200 atoms, 2 faces) on 16 vCPUs, summing to 20 min.", "r²SCAN relaxation in a fixed cell, 6 runs (cell with vacuum): from 14 s (26 atoms, 9 k-points, 8 steps) to 68 s (78 atoms, 8 k-points, 7 steps) on 16 vCPUs (AMD EPYC), summing to 3.8 min.", "r²SCAN single point, 8 runs: from 12 s (26 atoms, 16 k-points, cell with vacuum) to 50 s (78 atoms, 15 k-points, cell with vacuum) on 16 vCPUs (AMD EPYC), summing to 3.8 min.", "r²SCAN single point, 4 runs: from 20 s (26 atoms, 4 k-points, cell with vacuum) to 33 s (52 atoms, 2 k-points, cell with vacuum) on 4 vCPUs (AMD EPYC), summing to 1.7 min.", "r²SCAN single point with band energies, 3 runs (cell with vacuum): from 45 s (52 atoms, 16 k-points, bands at 20 k-points) to 2.0 min (78 atoms, 8 k-points, bands at 17 k-points) on 16 vCPUs (AMD EPYC), summing to 4.2 min.", "r²SCAN single point with band energies, 2 runs (26 atoms, bands at 1 k-point): 17 s (30 k-points) and 17 s (18 k-points) on 4 vCPUs (AMD EPYC).", "HSE06 single point with band energies (26 atoms, 30 k-points, bands at 2 k-points): 28 s on 16 vCPUs (AMD EPYC).", "HSE06 single point, 3 runs (cell with vacuum): from 2.9 min (26 atoms, 4 k-points) to 44 min (52 atoms, 6 k-points) on 16 vCPUs (AMD EPYC), summing to 57 min.", "Together these used 24 vCPU-hours.", "These runs were for 3 cuts of its faces together."]}}